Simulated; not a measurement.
{"formula": "Rb2Bi2USe6", "space_group": "C2/m", "property": "relaxed structure and formation energy", "method": {"name": "r²SCAN+rVV10", "program": "dft", "known_error": "On compounds of Pa to Cm in our tests, with or without rVV10, it missed over 50 measured formation enthalpies by 0.07 to 0.08 eV per atom and 147 volumes by 2.2% on average. Its competing phases and elements may have used any of our builds. Put on one zero, their energies agreed within 0.13 meV per atom in nine of ten, but about one magnetic run in fifty ended in another state."}, "notes": ["A learned potential took the relaxation's first steps, and DFT finished it. No distortion of lower symmetry was looked for, except any that an order of spins or orbitals brings, so the crystal may be unstable against one.", "The values with spin–orbit coupling rest on a further run, with no atom moved and the spins started along c. All the others leave it out. With Pa to Cm we haven't tested the coupling's effect on the formation energy against measurement, and it can differ much between functionals and between programs.", "The hull is built from a list of measured and predicted phases of these elements, in the same method. Most of those were relaxed by a learned potential and then loosely by DFT, which in a few left the potential's cell as it was.", "In our tests the cohesive energies of Th to Cm missed by up to 1 eV per atom.", "Without spin–orbit coupling, which lowers free atoms of Tl, Pb, Bi and Po, the cohesive energy is too high.", "A label such as Se1 counts that element's sites, in the structure's order.", "The formation energy is relative to bcc Rb, rhombohedral Bi, α-U and trigonal Se.", "Our list of phases has no other structure of this formula, so none was compared.", "A partly filled 5f shell has several states in r²SCAN, and a calculation can end in one that is up to 0.1 eV per atom above the lowest, with another gap and another ranking of the magnetic orders.", "The moments on uranium are the spins alone, without the orbital moment, which opposes the spin and is usually as large or larger. The real moments on uranium, and their order, may be quite different, or they may vanish.", "Uranium has no stable isotope, so this crystal is radioactive.", "Its gap is called direct or indirect in the zone of the magnetic cell, which is twice as large as the crystal's primitive cell and folds its bands. r²SCAN puts the filled 5f levels of uranium too high and the empty ones too low, so the real gap may be much wider than r²SCAN's.", "Its band edges weren't searched for again with spin–orbit coupling, so its gap with that may be too wide. Its two gaps alone don't show whether spin–orbit coupling has inverted the bands.", "With spin–orbit coupling a gap in r²SCAN+rVV10 is usually too narrow, unless the bands are inverted, so it needn't be nearer the real one than the gap without.", "r²SCAN+rVV10 can choose the wrong magnetic order, or give one to a crystal that really has none."], "structure": {"cell": {"a": 7.323, "b": 12.612, "c": 8.44, "beta": 107.31}, "sites": [["Rb", "4g", 0, 0.1699, 0], ["Bi", "4h", 0, 0.3308, 0.5], ["U", "2c", 0, 0, 0.5], ["Se", "4i", 0.2547, 0, 0.3032], ["Se", "8j", 0.2331, 0.1616, 0.7004]], "relaxed_in": "r²SCAN+rVV10", "before_relaxation": {"source": "a calculated one from the Alexandria database", "space_group": "C2/m", "cell": {"a": 7.409, "b": 12.755, "c": 8.608, "beta": 107.31}, "sites": [["Rb", "4g", 0, 0.1706, 0], ["Bi", "4h", 0, 0.3309, 0.5], ["U", "2c", 0, 0, 0.5], ["Se", "4i", 0.2506, 0, 0.3065], ["Se", "8j", 0.2293, 0.1612, 0.6958]]}}, "values": {"formation_energy_eV_per_atom": -1.088, "energy_above_hull_meV_per_atom": 0, "cohesive_energy_eV_per_atom": 3.72, "band_gap_eV": 1.02, "gap_is_direct": true, "least_direct_gap_eV": 1.02, "density_g_per_cm3": 5.8, "volume_Å3_per_atom": 33.83, "magnetic_order": "antiferromagnetic", "kind_of_order_is_decided_in_this_method": true, "net_moment_μB_per_formula_unit": 0.0, "formation_energy_with_spin_orbit_eV_per_atom": -1.032, "band_gap_with_spin_orbit_eV": 0.64, "dimensions_of_bonding": 3, "is_polar": false, "nearest_neighbours_Å": {"U–Se": 2.84, "Bi–Se": 2.93, "Rb–Se": 3.43}, "neighbours": {"Rb": "6 Se (4 at 3.43 and 2 at 3.45 Å) [RbSe₆ octahedron, angles 73 to 105°]", "Bi": "6 Se (2 at 2.93, 2 at 2.94 and 2 at 2.96 Å) [BiSe₆ octahedron, angles 84 to 94°]", "U": "6 Se (2 at 2.84 and 4 at 2.87 Å) [USe₆ octahedron]", "Se1": "1 U at 2.84 Å, 2 Bi at 2.96 Å and 2 Rb at 3.43 Å", "Se2": "1 U at 2.87 Å, 2 Bi at 2.93 and 2.94 Å and 2 Rb at 3.43 and 3.45 Å"}, "lowest_mixture_of_other_formulas": [{"formula": "Rb3Bi3USe8", "space_group": "R-3m", "share_of_atoms": 0.455, "formation_energy_eV_per_atom": -1.038, "structure_is_from": "Alexandria"}, {"formula": "RbBi3Se5", "space_group": "C2/m", "share_of_atoms": 0.273, "formation_energy_eV_per_atom": -0.666, "structure_is_from": "the Materials Project"}, {"formula": "Rb2U2Se5", "space_group": "Cmce", "share_of_atoms": 0.273, "formation_energy_eV_per_atom": -1.573, "structure_is_from": "Alexandria"}], "energy_above_that_mixture_meV_per_atom": -6}, "notes_on_the_results": {"notes": ["Through its 6 Se, Bi shares edges with 3 Bi and 3 U. Through its 6 Se, U shares edges with 6 Bi. That count leaves out Rb.", "The relaxed crystal is itself among the listed phases, one from Alexandria.", "The spins lie 7.3 Å or more apart and hardly couple, so they would be paramagnetic at all but the lowest temperatures."]}, "run_times": {"relaxation_and_ground_state": ["The learned potential PET-OMat, first guess at the structure, which DFT may not use (11 atoms): 9 s on 4 vCPUs (AMD EPYC).", "r²SCAN+rVV10 single point, 2 runs (11 atoms): 11 s (48 k-points, light settings) and 79 s (24 k-points, spin-polarised) on 4 vCPUs.", "r²SCAN+rVV10 single point, 12 runs (spin-polarised): from 9 s (11 atoms, 48 k-points, light settings) to 1.8 min (22 atoms, 60 k-points) on 16 vCPUs, summing to 6.8 min.", "r²SCAN+rVV10 relaxation (11 atoms, 48 k-points, spin-polarised, 6 steps): 3.5 min on 16 vCPUs (Intel Xeon).", "r²SCAN+rVV10 single point with band energies, 4 runs (22 atoms, spin-polarised): from 17 s (12 k-points, bands at 13 k-points) to 3.6 min (60 k-points, bands at 69 k-points) on 16 vCPUs, summing to 7.1 min.", "r²SCAN+rVV10+SOC single point with band energies (22 atoms, 12 k-points, bands at 13 k-points): 1.9 min on 16 vCPUs (Intel Xeon).", "Together these used 5.3 vCPU-hours."]}}